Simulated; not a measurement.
{"title": "On fluorinated α-Al₂O₃(0001), with 15.3 F per nm², SiCl₂(CH₃)₂ hands one Cl to one Al atom, and leaves with one of the surface's halogen atoms", "sort": "barrier of a ligand exchange", "process": "A model of a step in thermal atomic layer etching. Materials and reagents are varied systematically, so this pair needn't be a known or workable etch.", "equation": "F* + SiCl₂(CH₃)₂ → Cl* + SiFCl(CH₃)₂", "notation": "A star marks what is bound to the surface. Each gas is the one written molecule, though some would condense or form dimers, as those of Al and Ga do strongly.", "surface": "fluorinated α-Al₂O₃(0001), with 15.3 F per nm². The reacting atom is one of the top Al atoms, chosen for its bonds to F. It starts with 3 O and 3 F as neighbours, of which no F is terminal. Only paths that hand the ligand to that atom were searched.", "series": [{"series": "On fluorides and fluorinated surfaces, SiCl₂(CH₃)₂ hands one Cl to a metal atom, and leaves with one of the surface's halogen atoms", "what_changes": "the surface", "here": "fluorinated α-Al₂O₃(0001), with 15.3 F per nm²"}, {"series": "On surfaces of Al₂O₃ that end in a halide, SiCl₂(CH₃)₂ hands one Cl to a metal atom, and leaves with one of the surface's halogen atoms", "what_changes": "the face or the site", "here": "fluorinated α-Al₂O₃(0001), with 15.3 F per nm²"}, {"series": "On fluorinated α-Al₂O₃(0001), with 15.3 F per nm², a reagent hands one Cl to one Al atom, and leaves with one of the surface's halogen atoms", "what_changes": "the reagent", "here": "SiCl₂(CH₃)₂"}, {"series": "On fluorinated α-Al₂O₃(0001), with 15.3 F per nm², a compound of Si hands one Cl to one Al atom, and leaves with one of the surface's halogen atoms", "what_changes": "the ligands that stay", "here": "SiCl₂(CH₃)₂"}], "method": {"slab": "The slab was cut from the bulk crystal, with 4 Al–O₃–Al layers, of which the lowest is held. Each outer Al and its three O were replaced by three F. Its back has the same ending, which is held too. For this record DFT relaxed all but the 28 held atoms of the slab's 126 (Al₄₂O₄₂F₄₂), in a periodic cell of 12.58 by 12.58 Å at 120° (1.37 nm²) that is 25 Å high.", "dft": "Plane-wave PAW DFT, with a cutoff of 570 eV (around which the plane waves fade out), the Γ point alone, Gaussian smearing of 0.02 eV and a dipole correction. Each gas is one molecule in a box, at the same cutoff. Structures were converged on r²SCAN+rVV10's own forces, to 0.03 eV/Å unless a doubt says otherwise, by our optimiser, in which a learned potential only chooses the next point. Each energy is then a single point with a search for lower electronic states, magnetic ones included. The values in HSE06-D3(BJ), rev-vdW-DF2, RPBE and ωB97M-V are such single points on r²SCAN+rVV10's structures, and not those methods' own minima or saddles. RPBE has no dispersion term, so can put a state that dispersion binds, as it does a large adsorbed molecule, far too high.", "search": "Paths were searched with the potential PET-MAD (PET-MAD-S 1.6, learned from r²SCAN without spin), with D3(BJ) added. From 32 choices of reacting atoms it relaxed 221 poses with the bonds half made, tried to climb from 34 of them to saddles, and drove the bonds from 20 other starts, and found 38 paths, repeats included. The choices were of these sorts: Si goes to a bridging F of the same Al atom; Si goes to a bridging F that isn't bonded to that Al atom. 7 of the lowest paths were then tried in DFT. The record gives one that runs downhill from the gas if there is one, and otherwise the lowest, preferring those without side reactions. Each saddle has a negative curvature in DFT, and was followed down on both sides. A lower path, or another reaction altogether, may exist. Any barrier between the gas and the path's start wasn't searched for in DFT. Where a path's products lie above its saddle, it was ranked mostly by their energy in the potential. The potential also searched for deeper bound states, from about 30 starts in which the ligand had already passed. By the potential, none was deep enough for its rise to the products to exceed the path's largest.", "zero_point_terms": "They are harmonic, from the vibrations of 6 atoms at and around the reacting bonds, with all the others held. None is given for a value whose free molecule isn't wholly among those atoms.", "warnings": "The optimiser's points go through the program's interface for dynamics, which can warn of a trajectory's energy whenever the search jumps to an unrelated structure. A real change of electronic state at a given structure shows against its single point, and is then listed as a doubt."}, "known_errors": ["This sort missed our check against the temperatures at which chlorosilanes begin to exchange Cl for F on fluoride powders, which tests only an order. Over 14 cases, the path's highest point over the free reagent in r²SCAN+rVV10 put 16 of 22 like pairs (73%) in the measured order, where the mark was 75% and chance gives 50%. No other reagent or sort of surface was tested. Si(CH₃)₄, which doesn't react, lay above SiCl₄ on 5 of the 5 fluorides that have both values, where the mark was 5 of 6. No single step's measured barrier was found.", "A search with twice the effort and another seed led DFT to a highest saddle or a product over 0.1 eV lower in 8 of 28 repeated cases (by up to 1.19 eV), and to another sort of outcome in 3. On bare oxides alone, it found a lower one in 4 of 7. A finer k-mesh changed 14 cases' energies by 0.003 eV on average (0.4% of their mean size), and by at most 0.01.", "Molecules and crystals passed our check of the changes between like cases, against measured or tabulated enthalpies, which include the vibrations that these energies lack. r²SCAN+rVV10's mean errors, with their shares of the enthalpies' mean size, were 0.17 eV (5%) for 19 sublimations of halides, 0.10 eV (9%) for 13 gaseous dimers and adducts, 0.31 eV (33%) for 9 gas reactions that each exchange two to four F for Cl (half of it from InF₃ alone) and 0.33 eV (35%) for 4 reactions that form gaseous acetylacetonates. In the first two groups its values mostly lie above the enthalpies. On r²SCAN+rVV10's structures the four shares were 4, 8, 50 and 52% in HSE06-D3(BJ); 11, 10, 39 and 46% in rev-vdW-DF2; 43, 42, 41 and 53% in RPBE; 4, 5, 35 and 24% in ωB97M-V.", "Energies are electronic ones, extrapolated to no smearing, with no zero-point, thermal or entropy terms and no spin–orbit coupling. They hold for this slab and coverage, and the slab's size wasn't varied for this case."], "doubts": ["Its metal atoms are sixfold, under a closed layer of bridging F, so it's probably far less reactive than a rough fluorinated surface.", "Some of these results are doubtful; see the notes after them."], "reacting_bonds": {"site_and_mechanism": "Si goes to a bridging F that isn't bonded to that Al atom", "bonds_to_form": ["Cl128–Al104", "Si127–F122"], "bonds_to_break": ["Si127–Cl128"], "bonds_free_to_break_or_stay": ["F122–Al96", "F122–Al105"]}, "outcome": "One saddle was found on the path. The step's largest rise is from the adsorbed complex to the products apart.", "values": [{"quantity": "barrier", "definition": "The energy of the saddle less that of the adsorbed complex. The path itself starts 0.07 eV above the latter, and no barrier between those two was calculated.", "eV": {"r²SCAN+rVV10": 2.92, "HSE06-D3(BJ)": 2.97, "rev-vdW-DF2": 2.86, "RPBE": 3.6, "ωB97M-V": 2.81}, "agreement": "The slab's 4 methods with dispersion span 0.16 eV, or 5% of r²SCAN+rVV10's value.", "zero_point_term_to_add_eV": {"r²SCAN+rVV10": -0.06}}, {"quantity": "saddle's energy from the gas", "definition": "The energy of the saddle less that of the reactants apart. It's negative where the saddle lies below the gas's level.", "eV": {"r²SCAN+rVV10": 2.6, "HSE06-D3(BJ)": 2.54, "rev-vdW-DF2": 2.58, "RPBE": 3.78, "ωB97M-V": 2.46}, "agreement": "The slab's 4 methods with dispersion agree on the sign, and span 0.14 eV, or 5% of r²SCAN+rVV10's value. RPBE, without dispersion, has the same sign as r²SCAN+rVV10."}, {"quantity": "reverse barrier", "definition": "The energy of the saddle less that of the path's end.", "eV": {"r²SCAN+rVV10": 1.11, "HSE06-D3(BJ)": 1.1, "rev-vdW-DF2": 1.18, "RPBE": 1.68, "ωB97M-V": 1.11}, "agreement": "The slab's 4 methods with dispersion span 0.08 eV, or 7% of r²SCAN+rVV10's value.", "zero_point_term_to_add_eV": {"r²SCAN+rVV10": -0.05}}, {"quantity": "largest rise", "definition": "Each method's own largest rise from one state to a later one, between the reactants and the products, among the states that it calculated. In r²SCAN+rVV10 it's from the adsorbed complex to the products apart.", "eV": {"r²SCAN+rVV10": 3.14, "HSE06-D3(BJ)": 3.18, "rev-vdW-DF2": 2.86, "RPBE": 3.78, "ωB97M-V": 3.09}, "agreement": "The slab's 4 methods with dispersion span 0.32 eV, or 10% of r²SCAN+rVV10's value."}, {"quantity": "adsorption energy", "definition": "The energy of the adsorbed complex less that of the reactants apart. It's negative where the gas binds, before it reacts. Only places near the reacting sites were searched.", "eV": {"r²SCAN+rVV10": -0.32, "HSE06-D3(BJ)": -0.43, "rev-vdW-DF2": -0.28, "RPBE": 0.18, "ωB97M-V": -0.35}, "agreement": "The slab's 4 methods with dispersion agree on the sign, and span 0.15 eV, or 47% of r²SCAN+rVV10's value. RPBE, without dispersion, has the opposite sign to r²SCAN+rVV10."}, {"quantity": "reaction energy", "definition": "The energy of the products apart less that of the reactants apart. It's negative where the step releases energy. The surface after was relaxed from this path's end, and may not be in its lowest form.", "eV": {"r²SCAN+rVV10": 2.82, "HSE06-D3(BJ)": 2.75, "rev-vdW-DF2": 2.49, "RPBE": 1.97, "ωB97M-V": 2.73}, "agreement": "The slab's 4 methods with dispersion agree on the sign, and span 0.33 eV, or 12% of r²SCAN+rVV10's value. RPBE, without dispersion, has the same sign as r²SCAN+rVV10."}, {"quantity": "reaction energy before anything leaves", "definition": "The energy of the path's end less that of the reactants apart.", "eV": {"r²SCAN+rVV10": 1.49, "HSE06-D3(BJ)": 1.44, "rev-vdW-DF2": 1.4, "RPBE": 2.09, "ωB97M-V": 1.34}, "agreement": "The slab's 4 methods with dispersion agree on the sign, and span 0.15 eV, or 10% of r²SCAN+rVV10's value. RPBE, without dispersion, has the same sign as r²SCAN+rVV10."}, {"quantity": "desorption energy of what leaves", "definition": "The energy of the products apart less that of the path's end. It includes the surface's relaxation afterwards, and no barrier to it was searched for.", "eV": {"r²SCAN+rVV10": 1.34, "HSE06-D3(BJ)": 1.31, "rev-vdW-DF2": 1.09, "RPBE": -0.13, "ωB97M-V": 1.39}, "agreement": "The slab's 4 methods with dispersion agree on the sign, and span 0.30 eV, or 22% of r²SCAN+rVV10's value. RPBE, without dispersion, has the opposite sign to r²SCAN+rVV10."}, {"quantity": "reaction energy once the surface has settled", "definition": "The same equation's energy, with the surface after in the lowest form that a separate search found for the ligand on that atom. It was relaxed by DFT, at a cutoff of 570 eV throughout, and no path to it was calculated. This record's doubts don't cover that form.", "eV": {"r²SCAN+rVV10": 0.68, "rev-vdW-DF2": 0.68, "RPBE": 0.89, "HSE06-D3(BJ)": 0.58, "ωB97M-V": 0.61}, "agreement": "The slab's 4 methods with dispersion agree on the sign, and span 0.10 eV, or 15% of r²SCAN+rVV10's value. RPBE, without dispersion, has the same sign as r²SCAN+rVV10."}], "notes": ["No rate is given, since the barrier or the vibrations that were calculated don't support one."], "states": {"about": "All of these are r²SCAN+rVV10's, unless a key names another method. An atom's number is its place in the cell, and a bonded neighbour is any atom within about 1.3 times the sum of the covalent radii, which at a saddle can be a mere contact. Energies count from the surface before the step, with any arriving gas far away. An imaginary wavenumber is from DFT's curvature along a direction that the optimiser's model gave, so its size is a lower limit. A slab's gap and edges are those of the whole thin slab at its k-points, surface states and underside included, so they aren't the material's own. Where a molecule has no bound empty level, its LUMO is a state of its box. The dipole is the whole cell's, and is positive where its positive end is on top.", "in_order": [{"state": "the surface before the step", "is": "a minimum", "lengths_Å": {"F122–Al96": 1.84, "F122–Al105": 1.76}, "bonded_neighbours_Å": {"Al96": "F122 1.84, F115 1.84, F116 1.84, O74 1.88, O78 1.88, O83 1.88", "Al104": "F113 1.76, F116 1.76, F120 1.76, O79 1.92, O74 1.92, O73 1.92", "Al105": "F125 1.76, F126 1.76, F122 1.76, O90 1.92, O91 1.92, O78 1.92", "F122": "Al105 1.76, Al96 1.84"}, "bader_charges_e": {"Al96": 2.62, "Al104": 2.62, "Al105": 2.62, "F122": -0.89}, "gap_eV": {"r²SCAN+rVV10": 7.71, "HSE06-D3(BJ)": 8.7}, "band_edges_from_the_vacuum_eV": {"r²SCAN+rVV10": {"highest_filled": -9.32, "lowest_empty": -1.61}, "HSE06-D3(BJ)": {"highest_filled": -10.19, "lowest_empty": -1.5}}, "dipole_e_Å": -0.04}, {"state": "the arriving gas", "is": "a molecule of SiC₂H₆Cl₂", "lengths_Å": {"Si127–Cl128": 2.06}, "bonded_neighbours_Å": {"Si127": "C130 1.85, C134 1.85, Cl128 2.06, Cl129 2.06", "Cl128": "Si127 2.06"}, "bader_charges_e": {"Si127": 2.97, "Cl128": -0.79}, "homo_lumo_gap_eV": {"r²SCAN+rVV10": 7.34, "HSE06-D3(BJ)": 7.61}}, {"state": "the adsorbed complex", "is": "a minimum off the path, the lowest that was found with the gas whole, which may lie at another site", "energy_eV": -0.32, "lengths_Å": {"Si127–Cl128": 2.06, "Cl129–Al104": 3.77, "Cl129–F113": 3.18}, "bonded_neighbours_Å": {"Al104": "F113 1.75, F116 1.76, F120 1.76, O73 1.92, O74 1.92, O79 1.93", "F113": "Al104 1.75, Al95 1.84", "Si127": "C134 1.85, C130 1.85, Cl128 2.06, Cl129 2.07", "Cl128": "Si127 2.06", "Cl129": "Si127 2.07"}, "bader_charges_e": {"Al104": 2.62, "F113": -0.89, "Si127": 2.97, "Cl128": -0.79, "Cl129": -0.79, "sum over the atoms from the gas": 0.02}, "gap_eV": {"r²SCAN+rVV10": 5.86, "HSE06-D3(BJ)": 6.59}, "dipole_e_Å": -0.28}, {"state": "the path's start", "is": "a minimum", "energy_eV": -0.25, "lengths_Å": {"Cl128–Al104": 5.56, "Si127–F122": 3.97, "Si127–Cl128": 2.06, "F122–Al96": 1.85, "F122–Al105": 1.76}}, {"state": "the saddle", "is": "a saddle", "energy_eV": 2.6, "lengths_Å": {"Cl128–Al104": 2.7, "Si127–F122": 1.95, "Si127–Cl128": 2.72, "F122–Al96": 2.26, "F122–Al105": 1.88}, "angles_deg": {"Si127–Cl128–Al104": 99, "Cl128–Si127–F122": 94, "Al96–F122–Si127": 132, "Al105–F122–Si127": 133}, "imaginary_wavenumber_per_cm": 140, "bonded_neighbours_Å": {"Al96": "F116 1.78, F115 1.86, F122 2.26, O83 1.81, O74 1.83, O78 1.83", "Al104": "F120 1.74, F113 1.75, F116 1.77, O74 2.08, O73 2.09, O79 2.10, Cl128 2.70", "Al105": "F126 1.75, F125 1.75, F122 1.88, O91 1.91, O90 1.91, O78 1.91", "F122": "Al105 1.88, Al96 2.26, Si127 1.95", "Si127": "C134 1.85, C130 1.85, F122 1.95, Cl129 2.11, Cl128 2.72", "Cl128": "Al104 2.70, Si127 2.72"}, "bader_charges_e": {"Al96": 2.61, "Al104": 2.62, "Al105": 2.62, "F122": -0.92, "Si127": 2.86, "Cl128": -0.74}, "gap_eV": {"r²SCAN+rVV10": 4.66, "HSE06-D3(BJ)": 5.49}, "dipole_e_Å": -0.11}, {"state": "the path's end", "is": "a minimum", "energy_eV": 1.49, "lengths_Å": {"Cl128–Al104": 2.08, "Si127–F122": 1.74, "Si127–Cl128": 3.92, "F122–Al96": 2.68, "F122–Al105": 1.92}, "bonded_neighbours_Å": {"Al96": "O74 1.74, O83 1.78, O78 1.87, F115 1.88, F116 1.91", "Al104": "F120 1.69, F113 1.70, F116 1.72, Cl128 2.08", "Al105": "F126 1.76, F125 1.77, F122 1.92, O90 1.86, O91 1.88, O78 1.88", "F122": "Si127 1.74, Al105 1.92", "Si127": "F122 1.74, C130 1.83, C134 1.83, Cl129 2.03", "Cl128": "Al104 2.08"}, "bader_charges_e": {"Al96": 2.61, "Al104": 2.6, "Al105": 2.62, "F122": -0.91, "Si127": 3.02, "Cl128": -0.81}, "gap_eV": {"r²SCAN+rVV10": 6.4, "HSE06-D3(BJ)": 7.44}, "dipole_e_Å": 0.88, "other_bonds_since_the_reactants": "O73–Al104, O74–Al104 and O79–Al104 parted"}, {"state": "the surface after the step", "is": "a minimum", "lengths_Å": {"Cl128–Al104": 2.06}, "bonded_neighbours_Å": {"Al96": "O74 1.74, O83 1.77, O78 1.88, F116 1.87, F115 1.88", "Al104": "F120 1.70, F113 1.71, F116 1.73, Cl128 2.06", "Al105": "F125 1.73, F126 1.74, O90 1.79, O78 1.85, O91 1.86", "Cl128": "Al104 2.06"}, "bader_charges_e": {"Al96": 2.6, "Al104": 2.59, "Al105": 2.6, "Cl128": -0.81}, "gap_eV": {"r²SCAN+rVV10": 5.27, "HSE06-D3(BJ)": 6.51}, "band_edges_from_the_vacuum_eV": {"r²SCAN+rVV10": {"highest_filled": -8.35, "lowest_empty": -3.08}, "HSE06-D3(BJ)": {"highest_filled": -9.27, "lowest_empty": -2.76}}, "dipole_e_Å": 0.19, "other_bonds_since_the_reactants": "O73–Al104, O74–Al104 and O79–Al104 parted"}, {"state": "the leaving gas", "is": "a molecule of SiC₂H₆ClF", "lengths_Å": {"Si127–F122": 1.6}, "bonded_neighbours_Å": {"F122": "Si127 1.60", "Si127": "F122 1.60, C134 1.84, C130 1.84, Cl129 2.06"}, "bader_charges_e": {"F122": -0.87, "Si127": 3.08}, "homo_lumo_gap_eV": {"r²SCAN+rVV10": 7.42, "HSE06-D3(BJ)": 7.71}}]}, "structures": {"about": "Positions in Å of the reacting groups and the atoms that hold them, with the vacuum along +z. The minima and saddles are r²SCAN+rVV10's. The slab is periodic in its plane, so two bonded atoms may be printed a cell apart.", "the path's start": "O73 7.40 11.85 10.24; O74 6.56 9.45 10.24; O78 5.80 6.71 10.24; O79 4.90 11.37 10.24; O83 3.81 8.74 10.24; O90 7.46 4.78 10.24; O91 8.30 7.18 10.24; Al96 5.39 8.30 11.16; Al104 6.29 10.89 11.48; Al105 7.19 6.22 11.47; F113 7.80 10.57 12.31; F115 4.21 7.46 12.30; F116 5.26 9.73 12.31; F120 5.80 12.36 12.31; F122 6.70 7.69 12.31; F125 8.70 5.91 12.31; F126 6.16 5.07 12.31; Si127 6.74 8.19 16.25; Cl128 6.33 10.08 16.97; Cl129 7.17 6.97 17.85; C130 5.22 7.55 15.42; H131 4.89 8.25 14.65; H132 5.40 6.58 14.95; H133 4.41 7.43 16.14; C134 8.23 8.29 15.17; H135 9.08 8.69 15.72; H136 8.50 7.30 14.80; H137 8.04 8.94 14.31", "the saddle": "O73 7.40 11.85 10.26; O74 6.57 9.42 10.28; O78 5.81 6.72 10.29; O79 4.90 11.36 10.26; O83 3.75 8.73 10.18; O90 7.47 4.79 10.24; O91 8.28 7.20 10.28; Al96 5.31 8.32 11.01; Al104 6.30 10.87 11.74; Al105 7.20 6.20 11.50; F113 7.94 10.45 12.20; F115 4.23 7.42 12.23; F116 5.09 9.65 12.18; F120 5.83 12.46 12.27; F122 6.75 7.65 12.62; F125 8.73 5.90 12.31; F126 6.13 5.06 12.28; Si127 6.77 7.89 14.55; Cl128 6.33 10.57 14.42; Cl129 7.12 5.85 14.98; C130 4.99 7.95 15.05; H131 4.43 8.71 14.53; H132 4.54 6.96 14.97; H133 5.01 8.24 16.11; C134 8.45 8.53 14.97; H135 8.37 8.86 16.01; H136 9.19 7.73 14.91; H137 8.73 9.40 14.38", "the path's end": "O73 7.46 11.89 10.19; O74 6.59 9.36 10.21; O78 5.82 6.74 10.34; O79 4.83 11.38 10.20; O83 3.75 8.77 10.21; O90 7.46 4.76 10.23; O91 8.29 7.18 10.29; Al96 5.33 8.43 10.96; Al104 6.30 10.95 13.03; Al105 7.22 6.15 11.44; F113 7.83 10.53 12.44; F115 4.29 7.54 12.25; F116 5.35 9.65 12.43; F120 5.84 12.43 12.37; F122 6.89 7.38 12.88; F125 8.74 5.84 12.29; F126 6.16 5.04 12.30; Si127 6.97 7.23 14.61; Cl128 6.20 11.04 15.11; Cl129 7.41 5.30 15.05; C130 5.26 7.59 15.15; H131 4.87 8.53 14.75; H132 4.60 6.77 14.83; H133 5.24 7.64 16.24; C134 8.40 8.29 15.07; H135 8.35 8.50 16.14; H136 9.32 7.75 14.86; H137 8.42 9.24 14.53"}, "notes_on_the_results": {"doubts": ["By the surface after the step, Al104 has lost 3 further bonds and risen 1.6 Å. So this path also pulls that atom from its site, and says little about the step at a more open one.", "This path leaves the surface 2.14 eV above its lowest form, so its reaction energy, and any rise to its products, overstate what the exchange has to cost."]}, "run_times": ["search for a molecule's low forms with the learned potential OrbMol-v2, 2 runs (11 atoms): 19 s each on 8 vCPUs (AMD EPYC).", "search for the step's paths with the learned potential PET-MAD and D3(BJ) (137 atoms): 4,984 s on 16 vCPUs (Intel Xeon).", "r²SCAN+rVV10 relaxation, with the learned potential PET-MAD choosing the steps, 6 runs (126 to 137 atoms): 31 to 68 s each on 16 vCPUs (AMD EPYC).", "r²SCAN+rVV10 single point, with a search for lower electronic states, 9 runs (126 to 137 atoms): 44 to 89 s each on 16 vCPUs (AMD EPYC).", "r²SCAN+rVV10 relaxation of a molecule in the DFT code, with the learned potential PET-MAD choosing the steps, 3 runs (11 atoms): 19 to 38 s each on 8 vCPUs (AMD EPYC).", "r²SCAN+rVV10 single point of a molecule in the DFT code, with a search for lower electronic states, 5 runs (11 atoms): 28 to 40 s each on 8 vCPUs (AMD EPYC).", "r²SCAN+rVV10 search for saddles and their ends in the DFT code, with the learned potential PET-MAD choosing the steps (137 atoms): 991 s on 16 vCPUs (AMD EPYC).", "rev-vdW-DF2 single point of a molecule in the DFT code, with a search for lower electronic states, 4 runs (11 atoms): 25 to 32 s each on 8 vCPUs (AMD EPYC).", "RPBE single point of a molecule in the DFT code, with a search for lower electronic states, 4 runs (11 atoms): 13 to 16 s each on 8 vCPUs (AMD EPYC).", "HSE06-D3(BJ) single point of a molecule in the DFT code, with a search for lower electronic states, 4 runs (11 atoms): 31 to 34 s each on 8 vCPUs (AMD EPYC).", "ωB97M-V single point of a molecule in the DFT code, with a search for lower electronic states, 2 runs (11 atoms): 84 to 112 s each on 8 vCPUs (AMD EPYC).", "rev-vdW-DF2 single point, with a search for lower electronic states, 2 runs (126 atoms): 33 to 46 s each on 16 vCPUs (AMD EPYC).", "RPBE single point, with a search for lower electronic states, 2 runs (126 atoms): 21 to 27 s each on 16 vCPUs (AMD EPYC).", "HSE06-D3(BJ) single point, with a search for lower electronic states, 2 runs (126 atoms): 12 to 15 s each on one H200.", "ωB97M-V single point, with a search for lower electronic states, 2 runs (126 atoms): 25 to 28 s each on one H200.", "rev-vdW-DF2 single points on 4 structures in the DFT code, with a search for lower electronic states (137 atoms): 157 s on 16 vCPUs (AMD EPYC).", "RPBE single points on 4 structures in the DFT code, with a search for lower electronic states (137 atoms): 100 s on 16 vCPUs (AMD EPYC).", "HSE06-D3(BJ) single points on 4 structures in the DFT code, with a search for lower electronic states (137 atoms): 77 s on one H200.", "ωB97M-V single points on 4 structures in the DFT code, with a search for lower electronic states (137 atoms): 172 s on one H200.", "r²SCAN+rVV10 force constants by finite differences in the DFT code, 5 runs (126 to 137 atoms): 156 to 305 s each on 16 vCPUs (AMD EPYC).", "r²SCAN+rVV10 force constants by finite differences in the DFT code, 2 runs (11 atoms): 61 to 63 s each on 8 vCPUs (AMD EPYC).", "search for bound states with the learned potential PET-MAD and D3(BJ) (137 atoms): 359 s on 16 vCPUs (Intel Xeon).", "search for low forms with the learned potential PET-MAD and D3(BJ) (126 atoms): 1,350 s on 16 vCPUs (AMD EPYC).", "r²SCAN+rVV10 relaxation of a molecule in the DFT code, with the learned potential OrbMol-v2 choosing the steps, 2 runs (11 atoms): 19 to 20 s each on 16 vCPUs (AMD EPYC).", "a run of the DFT code that needed more memory, 2 runs (11 atoms): 52 to 53 s each on 8 vCPUs (AMD EPYC).", "ωB97M-V single point of a molecule in the DFT code, with a search for lower electronic states, 2 runs (11 atoms): 19 to 21 s each on one H200."]}